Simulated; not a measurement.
{"formula": "Cs2W3O9(TeO3)", "space_group": "P6_3", "property": "the elastic constants, and the bulk, shear and Young's moduli", "method": {"name": "small strains, starting from the crystal as relaxed in BEEF-vdW", "program": "VASP 6.6.1", "run_in": "BEEF-vdW", "as_run": ["VASP strained the relaxed crystal, in BEEF-vdW."], "by_quantity": ["bulk modulus: BEEF-vdW, Hill's mean"], "in_general": "The cell is strained slightly along each independent direction, its atoms are relaxed, and the elastic constants are read from the stresses, in the ground state's own method and magnetic order. The moduli are Hill's means for a dense polycrystal at 0 K. They say how a perfect crystal gives at first, and nothing of when it yields or breaks. Our DFT code, VASP or ABINIT gives the forces and stresses, and our own scripts fit the constants to them. Outside our DFT code they also relax the atoms, and they correct VASP's stress for its cutoff."}, "notes": ["VASP strained the relaxed crystal, in BEEF-vdW."], "caution": "Some of these results are doubtful; see the notes after them.", "values": {"bulk_modulus_in_GPa": 43, "shear_modulus_in_GPa": 24, "Young's_modulus_in_GPa": 60}, "structure": {"cell": {"a": 7.434, "c": 13.055}, "sites": [["Cs", "2b", "1/3", "2/3", 0], ["Cs", "2b", "1/3", "2/3", 0.3637], ["W", "6c", 0.1451, 0.3377, 0.6712], ["Te", "2a", 0, 0, 0.4426], ["O", "6c", 0.09, 0.5473, 0.637], ["O", "6c", 0.1223, 0.2475, 0.1777], ["O", "6c", 0.1276, 0.8643, 0.51], ["O", "6c", 0.1911, 0.3824, 0.8032]], "relaxed_in": "BEEF-vdW", "starting_structure": "a measured one from the Crystallography Open Database"}, "notes_on_the_results": {"notes": ["Elastic constants in GPa (atoms relaxed under strains of about 1%, x along a and y in the plane of a and b): C₁₁ = 122, C₁₂ = 52.6, C₁₃ = 22.1, C₃₃ = 35.9, C₄₄ = 16.8.", "A polycrystal, by Hill's mean: bulk modulus 43.1 GPa, shear modulus 23.5 GPa, Young's modulus 59.8 GPa, Poisson's ratio 0.27. The crystal is so anisotropic that the mean is only a rough guide, since Reuss's and Voigt's bounds put the bulk modulus between 33.5 and 52.7 GPa."]}, "run_times": {"this_calculation": ["The learned potential PET-OMat, finite-difference Hessian to precondition DFT's relaxation, 5 runs (36 atoms): 10 to 27 s each on 4 vCPUs (Intel Xeon), summing to 92 s.", "VASP, BEEF-vdW relaxation in a fixed cell for the elastic constants, 5 runs (36 atoms, 48 k-points): from 7.5 min (3 steps) to 1.8 h (12 steps) on 32 vCPUs, summing to 3.9 h.", "Together these used 125 vCPU-hours."]}}